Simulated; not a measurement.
{"material": "amorphous Ge₄₀Se₆₀", "family": "infrared chalcogenide glasses", "design": {"base": "Ge", "second": "Se", "second_percent": 60, "third": null, "third_percent": 0, "fourth": null, "fourth_percent": 0}, "nominal_atomic_percent": {"Ge": 40.0, "Se": 60.0}, "method": "A learned potential (a NEP) cooled 6 melts of about 100 atoms (starting temperature 1200 K) at 0.7 K/ps, under 0.3 GPa, and another, PET-MAD, annealed them. r²SCAN+rVV10 then relaxed each glass's atoms and volume at 0 K. The melts were cooled under a load, which was chosen to bring six trial glasses near their measured densities. So fast a quench leaves more disorder than a real glass has, and the composition may really crystallise or unmix. The cells were relaxed in r²SCAN+rVV10 at one k-point, without spin, first by VASP and then more tightly by our DFT code, which moved a cell's atoms by up to 0.13 Å. The density, the neighbours, the spectrum and HSE06's levels are our DFT code's, of the cells as it left them. The moduli, the formation energy and any dielectric constant are VASP's, of the cells as VASP had left them. A cell counts as relaxed if no force is over 0.15 eV/Å. A learned potential proposes how the ions follow a strain or a field, and directions in which it slides are pinned. That can leave one cell's modulus a fifth too high. The moduli are Voigt's averages, an upper bound. Neighbours are counted within 0.4 Å of the sum of their covalent radii but not across four-membered rings, and their means are over the atoms. The mean bond length averages each kind of bond's median. The formation energy is from the elements' crystals and molecules, whose runs had their own cutoff and k-meshes, with no correction. The electrons' responses are plain r²SCAN's. The spectrum is our DFT code's, of independent electrons on a 2×2×2 mesh, with the empty bands raised by HSE06's shift. Tauc's line is fitted where α is 100,000 to 400,000 per cm. The index is at 1550 nm, from that spectrum alone. The index leaves out the defects' absorption, below the Tauc gap or under 0.25 eV in r²SCAN. From that cut up to the foot of the range of Tauc's fit, or to 0.2 eV above the cut if that is higher, ε₂ is capped by a curve of Tauc's form, (1 − cut/E)², which is scaled to meet the spectrum there, so that ε₂ falls to zero with no step. That shape is a choice. The index's standard error holds the cut and the cap still. A nearly gapless cell's index can be a fifth from the others'. In plain r²SCAN the mean gap of the cells is 1.01 eV at Γ, but 0.92 eV on the spectrum's mesh, so a gap at Γ can overstate a cell's band gap.", "check_against_measurements": {"summary": "Against measurements on chalcogenide films and glasses, this method's mean error, and its root-mean-square error in a change, were: density 3% low and 4% (32 cases, and 1 with no value); Young's modulus 14% low and 20% (32 cases); index 7% high and 11% (18 cases); dielectric constant κ 4% high and 24% (8 cases, and 2 with no value); Tauc gap 22% low and 29% (27 cases). Over amorphous materials of all sorts, they were 1% high and 2% for 50 bond lengths, and 1% high and 13% for 53 coordination numbers. Between like materials the Tauc gap did no better than predicting no change. There were too few cases to judge dielectric constant κ. No formation energy or thermal conductivity was compared. The check didn't have the cap on the spectrum, or our DFT code's relaxation, spectra and levels, so the errors with those are untested.", "properties": {"density": {"bar": "met", "least_change_taken_as_resolved": "10%"}, "Young's modulus": {"bar": "missed, with an error in a change of 20%, against a bar of 13% and 44% for predicting no change", "least_change_taken_as_resolved": "22%"}, "refractive index": {"bar": "missed, with an error in a change of 11%, against a bar of 3.5% and 22% for predicting no change", "least_change_taken_as_resolved": "13%"}, "mean bond length": {"bar": "missed, with an error in a change of 2.7% among films, against a bar of 2% and 22% for predicting no change", "least_change_taken_as_resolved": "4%"}, "mean coordination number": {"bar": "missed, with an error in a change of 13% (15% among films), against a bar of 10% and 69% for predicting no change", "least_change_taken_as_resolved": "17%"}}, "failed": {"Tauc gap, between like materials": "an error in a change of 29%, against a bar of 9% and 24% for predicting no change"}}, "density_g_per_cm3": {"mean": 4.461, "standard_error": 0.036, "cells": 6}, "youngs_modulus_gpa": null, "refractive_index": {"mean": 2.797, "standard_error": 0.021, "cells": 6}, "static_dielectric_constant": {"mean": 13.001, "standard_error": 0.58, "cells": 4}, "tauc_gap_ev": {"mean": 1.289, "standard_error": 0.059, "cells": 6}, "mean_coordination": {"mean": 2.76, "standard_error": 0.015, "cells": 6}, "mean_bond_length_angstrom": {"mean": 2.404, "standard_error": 0.001, "cells": 6}, "formation_energy_ev_per_atom": {"mean": -0.18, "standard_error": 0.002, "cells": 6}, "reuss_lower_bound_on_youngs_modulus_gpa": null, "neighbours": {"Ge": {"Ge": {"number": 0.367, "median_distance_angstrom": 2.525}, "Se": {"number": 3.267, "median_distance_angstrom": 2.397}}, "Se": {"Ge": {"number": 2.178, "median_distance_angstrom": 2.397}}}, "spectrum": {"note": "Near and below the gap it includes the defect states that so fast a quench leaves. There one cell's transition can dominate, and so coarse a mesh can exaggerate it.", "photon_energy_ev": [0.3, 0.8, 1.3, 1.8, 2.3, 2.8, 3.3, 3.8, 4.3], "epsilon_2": [0.0, 0.0, 0.105, 1.486, 3.384, 5.283, 6.436, 7.109, 8.128]}, "each_cells_hse06_gap_between_levels_at_gamma_ev": [1.63, 1.413, 1.465, 1.057, 1.429, 1.448], "hse06_shift_of_the_spectrum_ev": 0.457, "each_cells_refractive_index": [2.81, 2.745, 2.869, 2.786, 2.736, 2.835], "notes_on_the_results": {"why_null": "Values of youngs_modulus_gpa and reuss_lower_bound_on_youngs_modulus_gpa that aren't known to be sound are left out.", "remarks": ["HSE06's highest filled and lowest empty levels at Γ may be a defect's.", "HSE06's shift is how much further apart it puts the six levels on each side of the gap, on average, than r²SCAN does.", "Tauc's line is fitted to the cells' mean r²SCAN spectrum of independent electrons, raised by HSE06's shift, where α is 100,000 to 400,000 cm⁻¹.", "The cells that have a spectrum have a mean density of 4.461 g/cm³.", "The index depends on the place and the shape of its cut. With a linear ramp from 0.2 eV below the cut to 0.2 eV above it, in place of the cap, it would be 2.804."]}, "run_times": ["melt and quench on a learned NEP in LAMMPS, and an anneal on PET-MAD-S 1.6, 6 runs (100 atoms): 774 to 871 s each on 4 vCPUs (AMD EPYC, Intel Xeon).", "r²SCAN+rVV10 relaxation in our DFT code, 6 runs (100 atoms): 107 to 184 s each on 8 vCPUs (AMD EPYC, Intel Xeon).", "r²SCAN optical spectrum and HSE06 levels in our DFT code, 6 runs (100 atoms): 107 to 205 s each on 16 vCPUs (AMD EPYC, Intel Xeon)."]}